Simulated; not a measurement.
{"formula": "Rb8Sb2Se", "space_group": "Immm", "property": "Mössbauer parameters", "of": {"nucleus": "121Sb"}, "method": {"name": "r²SCAN+rVV10", "program": "dft", "known_error": "In our tests its isomer shifts missed 16 measured ones by 0.5 mm/s on average, and its quadrupole couplings missed 83 measured ones of various elements, three of them Sb's, by 10% in the median."}, "notes": ["The parameters are for atoms at rest. Velocities are for the γ ray of 37.13 keV. The coupling is eQVzz, for the ground level's tabulated quadrupole moment Q of −543 mb (Stone, IAEA, INDC(NDS)-0833, 2021).", "The isomer shift is against InSb, from the density at the nucleus by a straight line that is fitted to the measured shifts of 16 sites. In our tests that line put InSb itself at +0.47 mm/s, and not at zero. How well it ranks similar crystals hasn't been tested.", "Spin–orbit coupling is left out, which can move the gradients at and beside Sb. In our tests it moved some heavy elements' by next to nothing, and Bi's in Bi₂Se₃ by over half.", "The remaining notes are on the crystal's structure and ground state.", "Without spin–orbit coupling, a narrow gap in r²SCAN+rVV10 of a compound of Sb, Te, Hg or Tl can be too wide as well as too narrow."], "values": {"sites": {"Sb": {"isomer_shift_mm_per_s": 1.02, "quadrupole_coupling_mm_per_s": 2.51, "Vzz_1e21_V_per_m2": -5.72, "asymmetry": 0.39, "Vzz_axis": "along a"}}}, "structure": {"cell": {"a": 6.119, "b": 8.286, "c": 18.521}, "sites": [["Rb", "4g", 0, 0.2593, 0], ["Rb", "4i", 0, 0, 0.195], ["Rb", "8l", 0, 0.2448, 0.3562], ["Sb", "4j", 0.5, 0, 0.3228], ["Se", "2b", 0, 0.5, 0.5]], "relaxed_in": "r²SCAN+rVV10", "starting_structure": "a calculated one from the Alexandria database"}, "ground_state": {"method": "r²SCAN+rVV10", "program": "dft", "energy_above_hull_meV_per_atom": 12, "magnetic_order": "none"}, "notes_on_the_results": {"notes": ["By Löwdin's projections, Sb's valence shell holds 1.78 s and 4.81 p electrons, of which the p orbital along the axis of Vzz holds 1.62 electrons, and the two across it 1.59 each on average. These counts move charge from anions to cations, so they compare only between sites with like neighbours, and to about 0.03 electron. In our tests an imbalance of under 0.2 electron followed the gradient poorly. In a few test crystals an s electron was worth about −19 mm/s of shift, and a p electron +1."]}, "run_times": {"this_property": ["r²SCAN+rVV10 single point with electric field gradients (11 atoms, 72 k-points): 32 s on 4 vCPUs (Intel Xeon).", "r²SCAN+rVV10 single point (11 atoms, 72 k-points): 54 s on 4 vCPUs (Intel Xeon).", "Together these used 5.7 vCPU-minutes."]}}